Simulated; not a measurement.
{"formula": "Ba2MgSn7", "space_group": "P-4m2", "property": "Bader charges", "method": {"name": "r²SCAN, with Bader's analysis of the density", "program": "our DFT code", "known_error": "In our tests on over 100 crystals, our DFT code's and VASP's mean charges of an element differed by 0.01 e in the median, and by about 0.3 e at most, in perchlorates, where our DFT code's match a calculation with all the electrons."}, "notes": ["Sites are numbered by element in the order of the structure's list, and are given only where an element's atoms differ by 0.05 e or more.", "A Bader charge is not an oxidation state: in a salt it's usually smaller, and in an alloy it also counts how the atoms share the space.", "Our own script averages the atoms' charges, and gives any maximum of the density on a bond between two like atoms of a non-metal or metalloid to those atoms.", "Electrons between the atoms, as in an electride, count as an atom's unless the density has a maximum there.", "The values leave out spin–orbit coupling.", "The remaining notes are on the crystal's structure and ground state.", "r²SCAN puts grey tin, the reference for Sn, about 0.1 eV per atom too far below white tin, the metal (against the real difference in Mehl et al., arXiv:2010.07168). So a metal's formation energy can be about 0.1 eV too high for each Sn atom, as our fit to measured intermetallics also finds, with a wide scatter. That changes its energy above the hull only where elemental Sn is a competing phase."], "values": {"mean_charges_e": {"Ba": 1.31, "Mg": 1.38, "Sn": -0.57}, "charges_of_unlike_sites_e": {"Sn1": -0.4, "Sn2": -0.32, "Sn3": -0.35, "Sn4": -0.32, "Sn5": -1.15}, "mean_basin_volumes_Å3": {"Ba": 32.0, "Mg": 10.3, "Sn": 36.1}}, "structure": {"cell": {"a": 5.274, "c": 11.747}, "sites": [["Ba", "2g", 0, 0.5, 0.2536], ["Mg", "1a", 0, 0, 0], ["Sn", "1b", 0.5, 0.5, 0], ["Sn", "1c", 0.5, 0.5, 0.5], ["Sn", "1d", 0, 0, 0.5], ["Sn", "2g", 0, 0.5, 0.6202], ["Sn", "2g", 0, 0.5, 0.8767]], "relaxed_in": "r²SCAN", "starting_structure": "a calculated one from the Alexandria database"}, "ground_state": {"method": "r²SCAN", "program": "our DFT code", "energy_above_hull_meV_per_atom": 104, "magnetic_order": "none"}, "run_times": {"this_property": ["Our DFT code, r²SCAN single point with Bader charges (10 atoms, 294 k-points): 42 s on 4 vCPUs (AMD EPYC)."]}}